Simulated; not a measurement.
{"formula": "SnSe", "space_group": "Cmcm", "property": "relaxed structure and formation energy", "method": {"name": "r²SCAN+rVV10", "program": "our DFT code", "known_error": "On layered crystals in our tests, it missed measured formation enthalpies by 0.08 eV per atom and volumes by 1.9% on average. Its competing phases and elements may have used one too. Put on one zero, their energies agreed within 0.13 meV per atom in nine of ten, but about one magnetic run in fifty ended in another state."}, "notes": ["A learned potential took the relaxation's first steps, and DFT finished it. No distortion of lower symmetry was looked for, except any that an order of spins or orbitals brings, so the crystal may be unstable against one.", "The values with spin–orbit coupling rest on a further run, with no atom moved. All the others leave it out. In our tests on six compounds, our DFT code and VASP differed by 0.01 eV per atom on average in the coupling's effect on the formation energy.", "The hull is built from a list of measured and predicted phases of these elements, in the same method. Most of those were relaxed by a learned potential and then loosely by DFT, which in a few left the potential's cell as it was.", "The formation energy is relative to grey Sn and trigonal Se.", "A real form can lie above another if it is made at high pressure or temperature. DFT can also misrank two forms, as r²SCAN puts rutile above anatase, and hcp Co above bcc."], "caution": "Some of these results are doubtful; see the notes after them.", "values": {"formation_energy_eV_per_atom": -0.459, "energy_above_hull_meV_per_atom": 20, "cohesive_energy_eV_per_atom": 3.54, "band_gap_eV": 0.29, "gap_is_direct": false, "least_direct_gap_eV": 0.57, "density_g_per_cm3": 6.21, "volume_Å3_per_atom": 26.44, "magnetic_order": "none", "formation_energy_with_spin_orbit_eV_per_atom": -0.448, "band_gap_with_spin_orbit_eV": 0.26, "least_direct_gap_with_spin_orbit_eV": 0.53, "dimensions_of_bonding": 2, "is_polar": false, "nearest_neighbours_Å": {"Sn–Se": 2.7}, "neighbours": {"Sn": "5 Se (1 at 2.70 and 4 at 3.01 Å)", "Se": "5 Sn (1 at 2.70 and 4 at 3.01 Å)"}, "shortest_distances_of_other_pairs_Å": {"Sn–Sn": 3.63}, "lowest_mixture_of_other_formulas": [{"formula": "Sn5Se6", "space_group": "C2/m", "share_of_atoms": 0.917, "formation_energy_eV_per_atom": -0.422, "structure_is_from": "Alexandria"}, {"formula": "Sn", "share_of_atoms": 0.083}], "energy_above_that_mixture_meV_per_atom": -71}, "measured": ["Measured at 825 K: a = 4.310 Å, b = 11.705 Å and c = 4.318 Å (Zeitschrift für Kristallographie 156, 143, 1981; COD 9008296). That crystal was hot, and may have another form when cold. The relaxed one has no thermal expansion. The relaxed volume is 2.9% smaller. In the measured cell, the relaxed fractional coordinates put every atom within 0.07 Å of its measured place.", "Measured on SnSe (orthorhombic Pnma layered): band gap 0.94 eV (powder, 300 K, diffuse reflectance).", "Measured on SnSe (orthorhombic, Pnma): band gap 0.9 eV.", "Measured on SnSe (α, Pnma): band gap 0.86 eV.", "Measured on SnSe (Pnma): cohesive energy 619 kJ/mol (heats of formation).", "Measured on SnSe (Pnma): density 6.179 g/cm³ (273 K).", "Measured on SnSe (orthorhombic, Pnma): density 6.18 g/cm³.", "Measured on SnSe (Pnma): density 6.17 g/cm³ (273 K).", "Measured: formation enthalpy -94.5 kJ/mol (β, 298 K).", "Measured on SnSe (orthorhombic layered, Pnma): smallest direct gap 1.06 eV (single crystal, 300 K, spectroscopic ellipsometry).", "Measured on SnSe (orthorhombic (GeS-type, Pnma)): smallest direct gap 1.07 eV (single crystal, 20 K, photoreflectance).", "Measured on SnSe (orthorhombic layered Pmcn, Pnma): smallest direct gap 1.05 eV (300 K, polarised white-light reflection/transmission).", "Measured on SnSe (Fm-3m): volume 27.27 Å³/atom (diffraction)."], "structure": {"cell": {"a": 4.249, "b": 11.787, "c": 4.224}, "sites": [["Sn", "4c", 0, 0.1252, 0.25], ["Se", "4c", 0, 0.3547, 0.25]], "relaxed_in": "r²SCAN+rVV10", "before_relaxation": {"source": "a measured one from the Crystallography Open Database", "space_group": "Cmcm", "cell": {"a": 4.31, "b": 11.705, "c": 4.318}, "sites": [["Sn", "4c", 0, 0.12, 0.25], ["Se", "4c", 0, 0.356, 0.25]]}}, "notes_on_the_results": {"notes": ["With a gap as narrow as this crystal's, r²SCAN+rVV10 can put the wrong valley lowest, as it does in Ge.", "Through its 5 Se, Sn shares edges with 8 Sn, and corners with 4 Sn (Sn–Se–Sn 171°).", "The strongest bonds, judged by their lengths, form layers, and the shortest contact between those is Sn–Sn at 3.63 Å.", "The crystal lies 20 meV per atom above another structure of this formula, one from the Materials Project in space group Pnma. That structure has a formation energy of −0.478 eV per atom and 27.2 Å³ per atom, and is listed with 8 atoms in its primitive cell. On its own mesh of k-points, that structure's gap is 1.0 eV in r²SCAN+rVV10. The Materials Project or the COD lists a sample in that space group.", "The relaxed crystal is itself among the listed phases, one from the Materials Project, and the Materials Project or the COD lists a sample in its space group.", "No moments survive from a start with parallel spins.", "The band gap is indirect, from a point near k = (0, 1, 0.33) to the zone-boundary point k = (0, 1, 0). The least direct gap lies at a point near k = (0, 1, 0.33). Here k is in the reciprocal axes of the conventional cell.", "In r²SCAN+rVV10, a gap as narrow as this crystal's is often half the real one, or less."]}, "run_times": {"relaxation_and_ground_state": ["The learned potential PET-MAD, first guess at the structure, which DFT may not use (4 atoms): 13 s on 4 vCPUs (AMD EPYC).", "Our DFT code, r²SCAN+rVV10 single point, 4 runs (4 atoms, 120 k-points): from 2 s (light settings) to 4 s (spin-polarised) on 4 vCPUs (AMD EPYC), summing to 12 s.", "Our DFT code, r²SCAN+rVV10 relaxation, 2 runs (4 atoms): 7 s (200 k-points, 7 steps) and 8 s (420 k-points, 6 steps) on 4 vCPUs (AMD EPYC).", "Our DFT code, r²SCAN+rVV10 single point with band energies, 3 runs (4 atoms, 216 k-points): from 4 s (bands at 24 k-points) to 7 s (bands at 203 k-points) on 4 vCPUs (AMD EPYC), summing to 16 s.", "Our DFT code, r²SCAN+rVV10+SOC single point with band energies (4 atoms, 120 k-points, bands at 12 k-points): 5 s on 4 vCPUs (AMD EPYC).", "Together these used 4.1 vCPU-minutes."]}}